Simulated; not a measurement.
{"formula": "Pt2S3", "space_group": "R-3m", "property": "plasma frequency and Fermi velocity", "method": {"name": "r²SCAN+rVV10", "program": "The DFT code and BoltzTraP2 26.3.1", "known_error": "In our tests on 28 metals, its plasma frequencies missed the measured ones by 13% in the median and were mostly too high, most of all in the magnets Fe and FeSn, at 1.7 and 2.6 times the measured."}, "notes": ["BoltzTraP2 interpolated the bands from 322 irreducible k-points. The sums over the Fermi surface are at 300 K, without spin–orbit coupling. The plasma frequency is Drude's, unscreened. All electrons are taken to have one mean free path λ, which isn't calculated. Correlations that make electrons heavier are left out."], "values": {"plasma_frequency_eV": 2.74, "rms_fermi_velocity_1e5_m_per_s": 4.98, "resistivity_times_mean_free_path_1e-16_ohm_m2": 33.3, "lowest_plasma_frequency_eV": 0.64, "highest_plasma_frequency_eV": 3.32, "resistivity_times_mean_free_path_along_best_axis_1e-16_ohm_m2": 22.7, "resistivity_times_mean_free_path_along_worst_axis_1e-16_ohm_m2": 500}, "structure": {"cell": {"a": 3.572, "c": 48.858}, "sites": [["Pt", "6c", 0, 0, 0.0514], ["Pt", "6c", 0, 0, 0.149], ["S", "6c", 0, 0, 0.257], ["S", "6c", 0, 0, 0.36], ["S", "6c", 0, 0, 0.4611]], "relaxed_in": "r²SCAN+rVV10", "starting_structure": "a calculated one from the Open Quantum Materials Database"}, "ground_state": {"method": "r²SCAN+rVV10", "program": "dft", "energy_above_hull_meV_per_atom": 77, "magnetic_order": "none"}, "notes_on_the_results": {"notes": ["The plasma frequency is 3.32 eV in the ab plane and 0.64 along c, with a root mean square of 2.74. On their own k-mesh, these sums have 0.21 states per eV and atom at the Fermi level.", "The resistivity times λ is 22.7 × 10⁻¹⁶ Ω m² in the ab plane and 500 along c, with a harmonic mean of 33.3."]}, "run_times": {"this_property": ["r²SCAN+rVV10 single point with band energies, 5 runs (10 atoms, 242 k-points): from 6 s (bands at 52 k-points) to 17 s (bands at 320 k-points) on 16 vCPUs (AMD EPYC), summing to 55 s.", "BoltzTraP2, band interpolation and Boltzmann transport, 3 runs (10 atoms, 4 bands): from 4 s (52 irreducible k-points) to 4 s (322 irreducible k-points) on 4 vCPUs (AMD EPYC), summing to 12 s.", "Together these used 15 vCPU-minutes."]}}